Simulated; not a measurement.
{"formula": "Ga5P3Se2S", "space_group": "Pmm2", "property": "dielectric response", "method": {"name": "r²SCAN perturbation theory, at 0 K", "program": "dft", "known_error": "In our tests against measurements, in r²SCAN, electronic permittivities of main-group and closed-shell compounds were typically 4% too high (65 crystals), and static ones under 20 were 4% off (85, mostly measured at room temperature)."}, "notes": ["The indices and the reflectance, at normal incidence, hold well below the gap and above the vibrations, and the polarisability is by Clausius and Mossotti's relation. A single permittivity is a mean over directions, and the single index and the reflectance follow from the mean electronic permittivity. The principal indices are listed lowest first, and the birefringence is their spread.", "Tensors have x along a and y in the plane of a and b, and a Born tensor is that of the atom at its site's listed position, with a row for each direction of the field. An element's sites are numbered in the structure's order.", "The listed frequencies are harmonic, at Γ and transverse, with each degenerate set given once. Stability away from Γ wasn't calculated.", "The static permittivity is for a cell that keeps its shape, so it leaves out any part from a piezoelectric strain.", "The remaining notes are on the crystal's structure and ground state.", "The gap in r²SCAN is typically 20 to 30% too narrow, by our tests."], "caution": "Some of these results are doubtful; see the notes after them.", "values": {"static_permittivity": 10.7, "electronic_permittivity": 7.84, "ionic_permittivity": 2.86, "refractive_index": 2.8, "principal_refractive_indices": [2.785, 2.792, 2.825], "birefringence": 0.04, "reflectance_below_the_gap": 0.224, "electronic_polarisability_Å3_per_formula_unit": 40.1, "static_permittivity_tensor": [[11.9, 0, 0], [0, 10.1, 0], [0, 0, 10.1]], "electronic_permittivity_tensor": [[7.98, 0, 0], [0, 7.76, 0], [0, 0, 7.79]], "born_charges_e": [{"site": "Ga1", "mean": 2.02, "tensor": [[2.14, 0, 0], [0, 1.81, 0], [0, 0, 2.1]]}, {"site": "Ga2", "mean": 2.68, "tensor": [[2.8, 0, 0], [0, 3.03, 0.69], [0, -0.71, 2.22]]}, {"site": "Ga3", "mean": 2.2, "tensor": [[2.22, 0, 0], [0, 1.98, -0.04], [0, 0.05, 2.4]]}, {"site": "P1", "mean": -2.01, "tensor": [[-2.14, 0, 0], [0, -1.72, 0], [0, 0, -2.18]]}, {"site": "P2", "mean": -1.99, "tensor": [[-2.07, 0, 0], [0, -1.91, -0.02], [0, 0.16, -1.99]]}, {"site": "Se", "mean": -1.85, "tensor": [[-2.41, 0, 0], [0, -1.36, -0.82], [0, -0.4, -1.78]]}, {"site": "S", "mean": -2.08, "tensor": [[-1.06, 0, 0], [0, -3.57, 0], [0, 0, -1.6]]}], "infrared_active_frequencies_cm-1": [69, 76, 89, 99, 105, 107, 112, 139, 152, 156, 198, 205, 223, 236, 244, 251, 341, 349, 356, 358, 359, 360, 363, 384, 390, 406], "permittivity_that_each_adds": [0.02, 0.01, 0.4, 0.04, 0.07, 0.0, 0.0, 0.01, 0.11, 0.01, 0.05, 0.57, 0.0, 0.17, 0.01, 0.1, 0.03, 0.09, 0.05, 0.29, 0.33, 0.29, 0.02, 0.11, 0.01, 0.07], "other_optical_frequencies_cm-1": [53, 99, 206, 357], "highest_polar_longitudinal_frequency_cm-1": 420}, "structure": {"cell": {"a": 3.85, "b": 11.437, "c": 5.493}, "sites": [["Ga", "1a", 0, 0, 0], ["Ga", "2g", 0, 0.3416, 0.0083], ["Ga", "2h", 0.5, 0.1653, 0.4971], ["P", "1c", 0.5, 0, 0.7511], ["P", "2g", 0, 0.1693, 0.2487], ["Se", "2h", 0.5, 0.3456, 0.7293], ["S", "1b", 0, 0.5, 0.2422]], "relaxed_in": "r²SCAN", "starting_structure": "a calculated one, made by putting other elements into a structure from the Materials Project or the Crystallography Open Database and relaxing it with the learned potential PET-OMat"}, "ground_state": {"method": "r²SCAN", "program": "dft", "energy_above_hull_meV_per_atom": 5, "magnetic_order": "none"}, "notes_on_the_results": {"notes": ["The k-mesh may be coarse for the vibrations. It wasn't refined further, since a small error in their forces would change the static permittivity by under 4%.", "Of the 2.86 that the ions add to the mean permittivity, 0.57 comes from the vibration at 205 cm⁻¹ (kinetic energy 55% Se and 45% Ga), 0.40 from that at 89 cm⁻¹ (81% S and 13% Ga) and 0.33 from that at 359 cm⁻¹ (70% P and 24% Ga). The polar vibrations' mean frequency, weighted by what each adds and taken over inverse squares, is 171 cm⁻¹. That leaves out those under 89 cm⁻¹, which together add only 0.04.", "The lowest optical vibration's kinetic energy is 54% Ga and 40% Se, and the highest one's 65% S, 23% Ga and 12% P."]}, "run_times": {"this_property": ["r²SCAN DFPT Γ-point phonons, permittivity and Born charges with their ground state (11 atoms, 64 k-points, 216-point k-mesh for the density and further k-points of its own for the field's response): 56 s on 16 vCPUs (AMD EPYC)."]}}